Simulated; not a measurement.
{"formula": "Sc6MnIn2", "space_group": "P-62m", "property": "optical response and colour of a metal", "method": {"name": "r²SCAN", "program": "dft", "known_error": "In our tests on 21 metals, its reflectance near 633 nm missed the measured one by 4 percentage points in the median, but by 19 to 28 in copper, TiN and AuAl₂, and in an earlier test by 38 in VN."}, "notes": ["The spectrum is that of independent particles, without local fields or spin–orbit coupling. The free electrons' damping isn't calculated, but taken as 0.1 eV. The transitions between bands are smeared by 0.1 eV, and their lifetimes, which would smooth peaks and dips, are left out.", "A reflectance is a flat surface's at normal incidence, and the colour is that of its mirror reflection in daylight. They and ε are means over polarisations. The film is free-standing and has that mean ε, and the sunlight is AM1.5G. The sphere is far smaller than the wavelength, and a value for a range is a mean over photon energy. The dip is the lowest clear local minimum from 390 to 750 nm, and its place is only rough.", "The lowest plasmon is taken as the first energy at which ε₁ rises through zero with an ε₂ under 2, or under 5 if that zero is sharp. The strongest peak of energy loss can lie far higher. Over 8 eV ε₁ often grazes zero, so the plasmon can be many eV wide, and another zero could have counted. Its energy hasn't been tested against measurement.", "The remaining notes are on the crystal's structure and ground state.", "r²SCAN can give a metal moments that are too large, or that the real one lacks, and can choose the wrong order."], "caution": "Some of these results are doubtful; see the notes after them.", "values": {"unscreened_plasma_energy_of_free_electrons_eV": 2.74, "least_unscreened_plasma_energy_over_polarisations_eV": 1.18, "polarisation_of_plasmon_and_onset": "along c", "lowest_plasmon_eV": 13.02, "interband_onset_eV": null, "reflectance_percent": {"450 nm": 44, "550 nm": 41, "633 nm": 45, "650 nm": 46}, "permittivity_at_633_nm": {"ε1": 0.94, "ε2": 13}, "dip_in_reflectance": {"wavelength_nm": 540, "reflectance_percent": 41}, "interband_ε2": {"0.5 eV": 34, "0.75 eV": 32, "1 eV": 29, "1.25 eV": 21, "1.5 eV": 19, "2 eV": 12, "3 eV": 11, "5 eV": 5.4}, "colour_CIELAB": {"L*": 71, "a*": 3, "b*": -2, "C*": 3}, "sunlight_absorbed_by_an_opaque_piece_percent": 49, "daylight_through_a_10_nm_film_percent": 35, "width_of_hyperbolic_range_eV": 0.0, "absorption_of_a_small_sphere_in_water_um2_per_um3": {"400 to 700 nm": 19, "700 to 1350 nm": 7.1}, "mean_interband_ε2_from_800_to_2500_nm": 26}, "structure": {"cell": {"a": 8.194, "c": 3.553}, "sites": [["Sc", "3f", 0.3859, 0, 0], ["Sc", "3g", 0.7446, 0, 0.5], ["Mn", "1a", 0, 0, 0], ["In", "2d", "1/3", "2/3", 0.5]], "relaxed_in": "r²SCAN", "starting_structure": "a calculated one from the Alexandria database"}, "ground_state": {"method": "r²SCAN", "program": "dft", "energy_above_hull_meV_per_atom": 44, "magnetic_order": "ferrimagnetic"}, "notes_on_the_results": {"notes": ["The free electrons' plasma energy is 2.74 eV (1.2 across c and 4.4 along c). The plasmon is given for light polarised along c, where the crystal conducts best. That polarisation's ε₁ first rises through zero at 2.11 eV, but with an ε₂ of 11 that is too damped to count as a plasmon. The lowest zero that is sharp, or has little loss, is the plasmon at 13.02 eV.", "Up to 8 eV, the mean ε₂ of the transitions between bands has a local peak of 7.4 at 5.6 eV. For light polarised along c, the ε₂ of the transitions between bands is already over 1 at 0.3 eV, the lowest energy that is looked at, so no onset is given. A clear window, in which it stays under 1 just above the plasmon, is looked for only where the plasmon lies under 5 eV.", "At 633 nm, by axis, ε is 2.1 + 13i across c and −1.5 + 12i along c. Depending on the polarisation, it reflects 44% across c and 48% along c, a contrast of 4 points.", "Between 0.5 and 5 eV, a small sphere of it in water absorbs with its most prominent peak at 4.80 eV, where its cross-section for each volume is 71 μm² per μm³ and ε is −1.5 + 6.3i for the polarisation that absorbs most. The sphere's plasmon needs ε₁ near −3.5 and a small ε₂.", "From 0.3 eV, the lowest energy that is looked at, to 1.62 eV, ε₁ is negative for one polarisation and positive for another, and that is the widest of several such stretches. But to count as hyperbolic it has to be larger in size than ε₂ in both, and no such range is 0.05 eV wide. Within that stretch it comes nearest at 0.64 eV, where ε is 16 + 36i across c and −28 + 33i along c.", "These are the figures of the magnetic order that is given, and can change much with that order. The plasma energy and colour can be far off if the moments are false. Its free electrons move almost only along one direction. Such a metal often opens a gap by a Peierls distortion, which needs a larger cell or less symmetry than the relaxation allows."]}, "run_times": {"this_property": ["r²SCAN single point with independent-particle optics (9 atoms, 504 k-points, 150 bands, k·p interpolation between the k-points, spin-polarised): 3.5 min on 4 vCPUs (AMD EPYC)."]}}